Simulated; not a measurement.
{"formula": "Hf(SeO3)2", "space_group": "R3", "property": "refractive index and optical absorption", "method": {"name": "r²SCAN+rVV10 by independent particles, moved to HSE06's gap, without excitons, local fields, phonons or spin–orbit coupling", "program": "dft", "known_error": "In our tests on 54 crystals with direct gaps over 1.2 eV, it missed the refractive index measured below the gap by 3% on average, while Abbe numbers were about a quarter too high, and absorption near the edge was often only half the measured."}, "notes": ["Local fields would lower the index and the absorption most for light polarised perpendicular to its layers. In our tests on four layered semiconductors, that index less the one within the layers was 0.2 to 0.6 too high, so a large birefringence may be half the real one, and a small one many times too small or of the wrong sign.", "Coordinates of k are in the reciprocal axes of the conventional cell.", "The remaining notes are on the crystal's structure and ground state.", "The gap in r²SCAN+rVV10 is typically 20 to 30% too narrow, by our tests."], "caution": "Some of these results are doubtful; see the notes after them.", "values": {"refractive_index_at_long_wavelengths": 1.86, "electronic_permittivity": 3.45, "refractive_index_at_589_nm": 1.89, "refractive_index_at_589_nm_by_polarisation": {"across c": 1.94, "along c": 1.79}, "birefringence_at_long_wavelengths": 0.144, "birefringence_at_589_nm": 0.154, "abbe_number": 38, "onset_of_direct_absorption_at_1_per_μm_eV": 5.74, "onset_above_band_gap_eV": 0.51, "onset_of_direct_absorption_at_10_per_μm_eV": 5.78, "direct_absorption_at_589_nm_per_μm": 0, "efficiency_of_an_ideal_solar_cell_0.5_μm_thick_by_direct_absorption_percent": 0.0}, "structure": {"cell": {"a": 5.049, "c": 18.579}, "sites": [["Hf", "3a", 0, 0, 0], ["Se", "3a", 0, 0, 0.2266], ["Se", "3a", 0, 0, 0.4408], ["O", "9b", 0.048, 0.6998, 0.9327], ["O", "9b", 0.0491, 0.3477, 0.0679]], "relaxed_in": "r²SCAN+rVV10", "starting_structure": "a calculated one from the Alexandria database"}, "ground_state": {"method": "r²SCAN+rVV10", "program": "dft", "energy_above_hull_meV_per_atom": 45, "magnetic_order": "none"}, "notes_on_the_results": {"notes": ["Every transition is moved up by 1.11 eV, which makes the least direct gap 5.74 eV, as in HSE06. The band gap in HSE06 is 5.23 eV, and without phonons nothing is absorbed between the two.", "The transition across r²SCAN+rVV10's least direct gap, at a point near k = (0.58, −0.29, 0.21), is weak: its Kane energy 2|p|²/m is 0.68 eV, as a mean over polarisations (1.0 across c and 0.00 along c). The first transition at that point whose mean Kane energy is 1 eV or more lies 1.50 eV higher. But absorption is strong just above that gap, so the transition across the least direct gap doesn't describe the edge.", "Some polarisation reaches 1 per μm at 5.74 eV, and at 5.86 eV all of them do, a spread of 0.13 eV. By axis, it is first reached at 5.74 eV across c and 5.86 eV along c.", "Up to 13 eV, the mean ε₂, smoothed by 0.1 eV, has peaks of 4.9 at 8.5 eV and 2.7 at 11.9 eV.", "Spin–orbit coupling, which is left out, narrows the least direct gap by 0.12 eV, and may move the onsets by as much.", "The onsets share the error of HSE06's gap. In our tests on crystals other than halides to which it gave 4 to 6 eV, HSE06 missed 14 measured band gaps by 0.4 eV on average, nearly always too narrow, and 28 edges of absorption by as much, either way.", "The remaining notes are on the crystal's structure and ground state.", "The crystal lies 45 meV per atom above another structure of this formula, one built by analogy with a form of TiSe₂O₆, in space group P2_1/c."]}, "run_times": {"this_property": ["HSE06 single point with band energies (9 atoms, 49 k-points, bands at 4 k-points): 17 s on 16 vCPUs (AMD EPYC).", "r²SCAN+rVV10 single point with independent-particle optics (9 atoms, 196 k-points, 82 bands, k·p interpolation between the k-points): 35 s on 4 vCPUs (AMD EPYC).", "r²SCAN+rVV10 single point with independent-particle optics (9 atoms, 196 k-points, 1 k-point for the optics, 24 empty bands): 31 s on 4 vCPUs (AMD EPYC).", "Together these used 8.9 vCPU-minutes."]}}